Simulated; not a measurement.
{"formula": "Rb2PuBr4Cl2", "space_group": "C2/m", "property": "altermagnetism and spin splitting", "method": {"name": "r²SCAN+U (U = 1 eV on Pu)", "program": "dft", "known_error": "Its classing of a given order agreed with a second analysis for all 137 antiferromagnets in our tests, so it is as sure as the calculated order and structure."}, "notes": ["These values belong to the calculated collinear order, which may well not be the real one, and another order would have others.", "The values leave out spin–orbit coupling.", "The remaining notes are on the crystal's structure and ground state.", "The moments on plutonium are the spins alone, without the orbital moment, which opposes the spin and is usually as large or larger. The real moments on plutonium, and their order, may be quite different, or they may vanish.", "r²SCAN+U can choose the wrong magnetic order, or give one to a crystal that really has none."], "structure": {"cell": {"a": 12.759, "b": 7.656, "c": 6.44, "beta": 97.14}, "sites": [["Rb", "4i", 0.3387, 0, 0.7206], ["Pu", "2a", 0, 0, 0], ["Br", "8j", 0.0979, 0.2555, 0.7886], ["Cl", "4i", 0.1558, 0, 0.2978]], "relaxed_in": "r²SCAN+U (U = 1 eV on Pu)", "starting_structure": "a calculated one from the Alexandria database"}, "values": {"is_altermagnet": false, "largest_spin_moment_within_a_sphere_μB": 3.91}, "ground_state": {"method": "r²SCAN+U", "program": "dft", "energy_above_hull_meV_per_atom": 8, "magnetic_order": "antiferromagnetic"}, "notes_on_the_results": {"notes": ["In the calculated order, spins are parallel out to 6.44 Å, and opposed in half of the Pu–Pu pairs at 7.44 Å and in all at 7.66 Å. The real crystal's pattern can be another.", "It isn't an altermagnet, since a translation takes one spin's atoms to the other's, which makes the two spins' bands the same at every k-point. None of the orders that were searched is one."]}}